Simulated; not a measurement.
{"step": "SiH2Cl2* → SiH2Cl* + Cl*", "covered_by": "Si*, 14 in the cell, or 14.4 a nm²", "face": "CsCl-type RuSi(110)", "about": "Part of a network of reactions for the thermal atomic layer deposition of RuSi on itself. The slab was cut from the crystal at rev-vdW-DF2's lattice (a = 2.931 Å), and is 6.3 Å thick, with its lowest 50% of atoms held and Ru and Si outermost. In rev-vdW-DF2 it had the lowest surface energy of 8 endings of 5 low-index faces that aren't polar, each in its smallest cell, at chemical potentials midway between those of the film's equilibria with its two neighbouring solids. In rev-vdW-DF2's tests of this slab with Cl, CO and an adatom, a finer k-mesh than the energies' moved an energy of adsorption by up to 0.03 eV (1.5%), a wider cell (where the site was the same) by 0.02 eV (1.1%), and more held layers by 0.04 eV (2.2%), where the percentages are of those energies' mean size. The film is taken to be this form of the crystal, though it may grow in another, or be amorphous.", "method": "Plane-wave PAW DFT in our DFT code. rev-vdW-DF2 made the structures and vibrations, from starts that learned potentials proposed, and r²SCAN+rVV10, optB88-vdW and RPBE are single points on those structures. optB88-vdW is close kin to rev-vdW-DF2, so their agreement shows little. RPBE has no dispersion, so it binds large fragments too weakly, to the slab and to each other. A star marks what is adsorbed. Energies are electronic, with no zero-point energy unless they say so. PET-MAD ran with D3 dispersion. The slab is Ru32Si32, with its lowest 32 atoms held, in a cell of 0.97 nm² by 25 Å, with a dipole correction. Its k-mesh is 2×2 shifted for structures and 3×3 for energies, which are extrapolated from a Gaussian smearing of 0.2 eV. Each energy had a search for lower electronic states. rev-vdW-DF2's also tested for a magnet, and the other methods have spin only where it found one. In a bond or a structure the slab's atoms are marked (s) and the layer's (l), and z is from the slab's highest atom under the layer alone. Atoms count as bonded within 1.22 times the sum of their covalent radii plus 0.1 Å, and hollows of different stacking aren't told apart. Wavenumbers are with the slab held still, so by the reduced mass the stretch of a bond to one of its atoms is too low, by up to about half where that atom is much the lighter. The layer is held still too, so the stretch of a heavy atom's bond to one of its light atoms can be several times too low. The layer serves as the surface. Its atoms stay near their places in the lowest arrangement found in which all touch the slab, and none of the slab's moves by over about 1.8 Å. Each energy is taken against that layer alone. Whatever the equation names is added to the whole layer. Whether such a layer would form, or last at a process's temperature, isn't tested here. Each reactant and product is at its lowest found, in a cell of its own with the whole layer. But SiH2Cl2* was sought by landing the free molecule, so a lower form may lie behind a barrier. A path may pass through such a form, and the values still count from the given one.", "the_layer_alone_in_rev-vdW-DF2": {"copies_by_their_bonds": {"Si to 1 Ru and 1 Si": 10, "Si to 2 Ru and 1 Si": 4}, "contacts_of_bonding_length_between_copies": {"Si–Si": 22}}, "search": "The learned potential PET-MAD began 18 scans and 40 guesses with the bonds half made, and refined the lowest. DFT tried 2 of its lowest paths, and a lower one may exist. Moves between sites are taken to be faster than the step.", "known_errors": ["Against 15 barriers of small molecules on Ru, Rh, Ir and NiAl, derived from measurements (three are those of functionals that match molecular beams, one of them RPBE), the mean absolute error was 0.41 eV (46% of the mean size) in rev-vdW-DF2, 0.50 (55%) in r²SCAN+rVV10, 0.35 (39%) in optB88-vdW and 0.16 (18%) in RPBE. On average rev-vdW-DF2 put the 7 from the gas 0.56 eV (77%) too low, the 5 splittings on the surface 0.29 eV (31%) too low and the 3 recombinations 0.28 eV (22%) too high. In rev-vdW-DF2, 29 differences between them of over 0.2 eV (0.87 on average) were 58% off, and 86% had the right sign. So rev-vdW-DF2 missed our pass mark (0.2 eV and 25%, with differences under 50% off and 85% right in sign). RPBE met it. Trends between faces are barely tested. No measured case had a halogen, a precursor or a large ligand, or was on Mo or a silicide.", "That check is of clean faces. Among spectators only two values were checked, water's binding among O on Ru and CO's barrier to burning among O on Rh (with 0.44 of a layer, against the measured 0.5), and the mean absolute error was 0.18 eV (20% of the mean size) in rev-vdW-DF2, 0.33 (37%) in r²SCAN+rVV10, 0.18 (21%) in optB88-vdW and 0.27 (30%) in RPBE. These are too few for a pass.", "A lower arrangement may exist. A fragment that is no step's reactant has seldom had such a start.", "Of 161 random states and tops on covered faces, a search twice as long from another seed found one lower by over 0.1 eV for 29 (18%), by 1.12 eV at most, and only a higher one for 25. It found one for 1 of the 2 that had none.", "In 14 random cases with no spin in the narrower cells, VASP's r²SCAN+rVV10 gave the saddles' heights over their two ends within 0.008 eV of this program's on average (1.0% of their mean size), and 0.04 eV at worst."], "outcome": "The top is a saddle that was converged on DFT's forces, with a negative curvature along its mode. DFT relaxations from its two sides gave the structures before and after it. Those could stop at 0.05 eV/Å, so either may be a shelf and no true minimum.", "top_above_the_reactants_eV": {"covered": {"rev-vdW-DF2": 0.91, "r²SCAN+rVV10": 1.02, "optB88-vdW": 0.98, "RPBE": 1.23, "range": "0.32 eV, 31% of their mean size (0.11 eV without RPBE)"}, "clean": {"rev-vdW-DF2": 0.94, "r²SCAN+rVV10": 1.03, "optB88-vdW": 0.88, "RPBE": 1.0}}, "top_above_the_free_molecule_eV": {"covered": {"rev-vdW-DF2": 0.53, "r²SCAN+rVV10": 0.64, "optB88-vdW": 0.51, "RPBE": 1.42, "range": "0.91 eV, 117% of their mean size (0.13 eV without RPBE)", "signs": "agree"}, "clean": {"rev-vdW-DF2": -0.75, "r²SCAN+rVV10": -0.86, "optB88-vdW": -0.64, "RPBE": 0.22}}, "top_above_the_products_eV": {"covered": {"rev-vdW-DF2": 1.37, "r²SCAN+rVV10": 1.38, "optB88-vdW": 1.58, "RPBE": 1.66, "range": "0.29 eV, 19% of their mean size (0.21 eV without RPBE)"}, "clean": {"rev-vdW-DF2": 0.65, "r²SCAN+rVV10": 0.65, "optB88-vdW": 0.64, "RPBE": 0.62}}, "reaction_energy_eV": {"covered": {"rev-vdW-DF2": -0.46, "r²SCAN+rVV10": -0.36, "optB88-vdW": -0.6, "RPBE": -0.43, "range": "0.24 eV, 52% of their mean size (0.24 eV without RPBE)", "signs": "agree"}, "clean": {"rev-vdW-DF2": 0.29, "r²SCAN+rVV10": 0.38, "optB88-vdW": 0.24, "RPBE": 0.38}}, "rise_of_the_top_from_the_clean_face_eV": {"rev-vdW-DF2": 1.29, "r²SCAN+rVV10": 1.5, "optB88-vdW": 1.14, "RPBE": 1.2, "range": "0.36 eV, 28% of their mean size (0.36 eV without RPBE)", "signs": "agree"}, "rates": {"about": "By transition-state theory, at kT/h over the highest in free energy of the top and the two sides, with no tunnelling, diffusion or count of equivalent paths. Where two fragments meet, a constant is per site, and is to be multiplied by both coverages. The adsorbate's atoms vibrate harmonically on a rigid slab, with imaginary modes and those under 50 cm⁻¹ raised to that, which understates the entropy of what is loosely bound. They leave out the layer's own vibrations and the entropy of its arrangements.", "°C": [200, 300, 400], "forward": {"rev-vdW-DF2_zero_point_change_to_the_top_eV": -0.03, "rev-vdW-DF2_prefactor_over_the_top_at_300_°C_per_s": "5.7e+11", "log10_rate_constant_per_s": {"rev-vdW-DF2": [2.3, 4.0, 5.2], "r²SCAN+rVV10": [1.2, 3.0, 4.3], "optB88-vdW": [1.6, 3.4, 4.7], "RPBE": [-1.1, 1.2, 2.8], "range": [3.4, 2.8, 2.4], "range_without_RPBE": [1.1, 1.0, 0.9]}}, "backward": {"rev-vdW-DF2_zero_point_change_to_the_top_eV": 0.0, "rev-vdW-DF2_prefactor_over_the_top_at_300_°C_per_s": "1.7e+12", "log10_rate_constant_per_s": {"rev-vdW-DF2": [-2.4, 0.2, 2.0], "r²SCAN+rVV10": [-2.4, 0.1, 1.9], "optB88-vdW": [-4.5, -1.6, 0.5], "RPBE": [-5.5, -2.4, -0.2], "range": [3.1, 2.6, 2.2], "range_without_RPBE": [2.1, 1.8, 1.5]}}, "from_the_gas": {"about": "Of an ideal gas that is trapped at every collision, and then either leaves or takes this step, on 15 sites a nm².", "collisions_per_site_and_s_at_10_Pa": [8000.0, 7300.0, 6700.0], "log10_chance_per_collision": {"rev-vdW-DF2": [-9.9, -8.8, -7.9], "r²SCAN+rVV10": [-11.0, -9.7, -8.7], "optB88-vdW": [-9.6, -8.5, -7.7], "RPBE": [-19.3, -16.5, -14.5], "range": [9.7, 8.0, 6.8], "range_without_RPBE": [1.4, 1.2, 1.0]}}}, "in_rev-vdW-DF2": {"apart": {"SiH2Cl2*": "no bond to the slab", "Cl*": "Cl to 1 Si", "SiH2Cl*": "Si to 1 Si"}, "along_the_path": {"before": {"eV_against_the_top_on_the_structures_mesh": -0.93, "parting_Si2–Cl5_Å": 2.06, "bonded": "no bond to the slab"}, "top": {"eV_against_the_top_on_the_structures_mesh": 0.0, "parting_Si2–Cl5_Å": 2.32, "bonded": "Si to 1 Si; Cl to 1 Si"}, "after": {"eV_against_the_top_on_the_structures_mesh": -1.03, "parting_Si2–Cl5_Å": 3.68, "bonded": "Si to 1 Si; Cl to 1 Si"}}, "at_the_top": {"bonds_to_the_slab_Å": {"Si2–Si(l)": [2.77], "Cl5–Si(l)": [2.47]}, "own_bonds_Å": {"Cl1–Si2": 2.15, "Si2–H3": 1.49, "Si2–H4": 1.5, "Si2–Cl5": 2.32}, "bader_charge_e": -0.39, "bader_charges_e": {"Cl1": -0.73, "Si2": 2.28, "H3": -0.63, "H4": -0.63, "Cl5": -0.68}, "work_function_eV": {"the_layer_alone": 4.31, "with_it": 4.76}, "wavenumbers_cm-1": "123i 42 59 77 100 112 202 255 400 500 624 911 947 2101 2138", "structure_Å": "Cl1 0.00 0.00 4.92; Si2 -1.21 1.77 4.79; H3 -1.18 1.96 6.27; H4 -2.63 1.48 4.42; Cl5 -0.92 4.07 4.80; Si(l) -0.59 1.77 2.10; Si(l) -0.94 4.45 2.36"}}, "notes": ["SiH2Cl2* is bound differently on the clean face (Si to 2 Ru; H to 1 Ru (×2)), so the two faces' values are of unlike states.", "SiH2Cl2* is taken as it lands from the gas, with no full bond from its Si to the slab. A form with one may be much lower, and may be the one in which it lands on another face.", "The two faces' tops are bound in unlike ways, so their difference includes a change of path.", "In RPBE the reactant lies above the free molecule at this structure, so barriers and rates from that state mean little there."], "doubts": ["Some of these results are doubtful; see the notes after them."], "notes_on_the_results": {"doubts": ["In rev-vdW-DF2 1 of 2 starts of SiH2Cl2* on the clean face didn't stay as they were. The lowest of those became SiHCl2* + H*, 0.47 eV above the given state, which may be short-lived.", "On PET-MAD 55 of 112 starts of SiH2Cl2* on the clean face broke up, so it may split as it lands. Its state is only the lowest that stayed whole.", "Cl* moves an atom of the slab or the layer by 0.82 Å, so it doesn't simply lie on the face as that was cut.", "SiH2Cl* moves an atom of the slab or the layer by 0.76 Å, so it doesn't simply lie on the face as that was cut."]}, "run_times": ["a search for a fragment's layers with the learned potential PET-MAD (84 atoms): 1,604 s on 16 vCPUs (AMD EPYC).", "anneals by molecular dynamics, and relaxations with a learned potential, and not DFT (78 atoms): 102 s on one shared H100.", "relaxations with a learned potential, and not DFT (78 atoms): 2 s on one shared H100.", "rev-vdW-DF2 relaxation of a slab in our DFT code, 5 runs (78 atoms): 38 to 91 s each on 16 vCPUs (AMD EPYC).", "rev-vdW-DF2 single point on a slab in our DFT code, with a search for lower electronic states, 4 runs (78 to 83 atoms): 32 to 448 s each on 16 vCPUs (AMD EPYC, Intel Xeon).", "a search for a fragment's poses with the learned potential PET-MAD (83 atoms): 767 s on 16 vCPUs (Intel Xeon).", "a search for a step's saddles with the learned potential PET-MAD (83 atoms): 1,567 s on 16 vCPUs (Intel Xeon).", "rev-vdW-DF2 search for a saddle and its ends in our DFT code, with the learned potential PET-MAD choosing the steps (83 atoms): 1,127 s on 16 vCPUs (Intel Xeon).", "r²SCAN+rVV10 single point on a slab in our DFT code, with a search for lower electronic states, 2 runs (78 to 83 atoms): 114 to 138 s each on 16 vCPUs (AMD EPYC).", "optB88-vdW single point on a slab in our DFT code, with a search for lower electronic states, 2 runs (78 to 83 atoms): 37 to 46 s each on 16 vCPUs (AMD EPYC, Intel Xeon).", "RPBE single point on a slab in our DFT code, with a search for lower electronic states, 2 runs (78 to 83 atoms): 26 to 31 s each on 16 vCPUs (AMD EPYC).", "rev-vdW-DF2 force constants of an adsorbate by finite differences in our DFT code (83 atoms): 402 s on 16 vCPUs (Intel Xeon)."]}